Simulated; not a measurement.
{"material": "amorphous Si₀.₉Al₀.₁O₁.₁₉N₀.₅₁ on GaN", "family": "amorphous insulators on GaN and silicon carbide", "design": {"channel": "GaN", "host": "Si", "guest": "Al", "share": 0.1, "nitrogen": 0.3}, "what": "one cell of amorphous Si₀.₉Al₀.₁O₁.₁₉N₀.₅₁", "formula": "Al5N23O53Si40", "method": "Quenched from the melt with the learned potential PET-MAD, which also gave the vibrations, and relaxed with its cell in r²SCAN (our DFT code). The gap with vibrations is from one snapshot, so its difference from the gap at rest is noisy. A gap is at Γ. It passes over one filled level for every 20 anions, and up to as many empty ones that are spread over fewer than ten atoms. The optical permittivity is from r²SCAN in VASP.", "check_against_measurements": {"summary": "Barriers for holes were compared with 18 photoemission values from three groups, mostly of simple oxides on GaN. A change of insulator within one group's values was 0.63 eV off, against 1.03 eV for predicting no change, but among the metal oxides alone it was hardly better than predicting no change. Barriers for electrons failed the same check (1.6 eV off, no better than no change), and oxynitrides, the interface's own dipole and the other properties are unchecked.", "properties": {"barrier for holes": {"bar": "missed, with an error in a change of 0.63 eV, where 0.5 was allowed and predicting no change gives 1.03", "least_change_taken_as_resolved": "0.65 eV"}}, "failed": {"barrier for electrons": "an error in a change of 1.63 eV, against a bar of 0.50 and 1.60 for predicting no change"}}, "known_limit": "Against 12 measured cases on GaN and SiC, ten of this method's conduction edges were within about 0.8 eV, as often high as low. MgO's was about 3 eV too low, and that of an oxide of Al and Ti 1.5 eV too high. So a change in the barrier for electrons between insulators was no better than predicting none.", "caveats": ["By our own rule, a cell is partly crystallised if its cations' strongest Bragg peak is over half a perfect crystal's. Glassy ones have 0.15 to 0.4 of it, and some lie between.", "The hybrid's gaps of these glasses can miss those of real films by about 2 eV either way. Silica's is 9.9 eV against a measured 8.9 (Afanas'ev and Stesmans, 2000), and MgO's barriers on GaN are 2.3 eV for holes and 0.1 for electrons, against a measured 1.2 and 2.8 (Supardan and colleagues, 2019)."], "quench_ps": 13.8, "partly_crystallised": false, "density_g_cm3": 2.413, "optical_permittivity_zz": 2.612, "gap_ev": {"r2scan": 4.456, "hse06": 5.426, "dielectric_dependent_pbe0": 7.408, "dielectric_dependent_pbe0_with_vibrations": 7.15}, "cations": {"Al": {"anions_around": 3.8, "median_bond_angstrom": 1.764}, "Si": {"anions_around": 4.0, "median_bond_angstrom": 1.65}}, "largest_force_left_ev_angstrom": 0.036, "structure_from_learned_potential": {"lattice_angstrom": [[11.873, 0.0, 0.0], [0.0, 11.873, 0.0], [0.0, 0.0, 11.873]], "sites_fractional": [["N", 0.7126, 0.2905, 0.5639], ["O", 0.5195, 0.2642, 0.4251], ["N", 0.701, 0.8917, 0.4364], ["O", 0.5013, 0.0346, 0.7364], ["N", 0.4879, 0.3816, 0.9809], ["O", 0.5751, 0.1919, 0.8806], ["O", 0.9548, 0.8461, 0.5095], ["Si", 0.1643, 0.6139, 0.1934], ["O", 0.7377, 0.7625, 0.0987], ["O", 0.8652, 0.1736, 0.7079], ["O", 0.702, 0.5522, 0.1605], ["N", 0.7077, 0.3429, 0.0365], ["O", 0.553, 0.4841, 0.4018], ["N", 0.2793, 0.7823, 0.8449], ["Si", 0.0791, 0.9061, 0.5686], ["N", 0.3029, 0.4607, 0.7797], ["Si", 0.1454, 0.6828, 0.5712], ["Si", 0.1512, 0.7942, 0.8032], ["O", 0.298, 0.5848, 0.2169], ["Si", 0.0299, 0.6624, 0.9799], ["O", 0.3002, 0.112, 0.5918], ["Si", 0.3811, 0.9466, 0.294], ["Si", 0.6408, 0.3639, 0.6716], ["Si", 0.9063, 0.7196, 0.5612], ["Si", 0.8375, 0.2816, 0.0429], ["O", 0.9001, 0.3247, 0.9068], ["Si", 0.5704, 0.9244, 0.7801], ["O", 0.4211, 0.6532, 0.7163], ["O", 0.8285, 0.0144, 0.5555], ["Si", 0.0604, 0.2773, 0.4396], ["Si", 0.9938, 0.418, 0.9559], ["Si", 0.1699, 0.396, 0.7694], ["O", 0.0257, 0.1199, 0.865], ["O", 0.1341, 0.6212, 0.0606], ["Si", 0.9688, 0.7572, 0.2119], ["Si", 0.5935, 0.2123, 0.5296], ["Al", 0.9007, 0.1869, 0.8466], ["O", 0.2062, 0.7128, 0.4526], ["O", 0.8615, 0.7504, 0.6865], ["N", 0.6446, 0.0678, 0.0779], ["Si", 0.9055, 0.0535, 0.6637], ["N", 0.1031, 0.7292, 0.2599], ["Si", 0.6588, 0.0982, 0.9394], ["N", 0.9598, 0.3674, 0.0893], ["O", 0.6184, 0.4884, 0.6155], ["Al", 0.6466, 0.426, 0.1464], ["O", 0.2917, 0.8448, 0.2852], ["O", 0.1151, 0.3934, 0.8986], ["N", 0.8433, 0.1838, 0.157], ["Si", 0.6978, 0.9665, 0.5667], ["Si", 0.6181, 0.3471, 0.9229], ["O", 0.4317, 0.6225, 0.9268], ["Si", 0.0346, 0.3736, 0.2068], ["Al", 0.8714, 0.9361, 0.3974], ["N", 0.1275, 0.7997, 0.6527], ["O", 0.7995, 0.2898, 0.3633], ["O", 0.4856, 0.9045, 0.3761], ["O", 0.3171, 0.3686, 0.1287], ["Si", 0.4454, 0.3197, 0.1075], ["O", 0.3315, 0.0578, 0.3501], ["O", 0.0672, 0.6957, 0.855], ["Si", 0.3419, 0.5528, 0.6722], ["Si", 0.0111, 0.4775, 0.5716], ["N", 0.0075, 0.2755, 0.3007], ["O", 0.9191, 0.8633, 0.2791], ["N", 0.538, 0.2542, 0.6562], ["O", 0.8676, 0.9657, 0.7641], ["Si", 0.0924, 0.0266, 0.7949], ["Al", 0.2379, 0.0724, 0.4619], ["O", 0.6703, 0.715, 0.3017], ["N", 0.135, 0.468, 0.2317], ["O", 0.1584, 0.1913, 0.442], ["O", 0.7995, 0.8045, 0.8907], ["O", 0.0876, 0.4062, 0.4807], ["Si", 0.5307, 0.0768, 0.1623], ["O", 0.0626, 0.4478, 0.6962], ["O", 0.5795, 0.679, 0.5016], ["Si", 0.833, 0.3168, 0.4976], ["O", 0.3495, 0.3982, 0.3446], ["Si", 0.4874, 0.3755, 0.351], ["N", 0.6083, 0.0674, 0.5131], ["O", 0.8779, 0.074, 0.3476], ["Si", 0.8016, 0.8475, 0.7613], ["O", 0.4557, 0.1827, 0.1154], ["O", 0.0817, 0.9045, 0.8494], ["O", 0.8457, 0.9519, 0.0659], ["Si", 0.2815, 0.4475, 0.237], ["N", 0.012, 0.6227, 0.5536], ["Si", 0.54, 0.5474, 0.5226], ["O", 0.1829, 0.2708, 0.7147], ["N", 0.0441, 0.0213, 0.6494], ["Si", 0.8801, 0.1979, 0.2952], ["N", 0.6688, 0.3875, 0.8046], ["Si", 0.5904, 0.9891, 0.3917], ["O", 0.7994, 0.6937, 0.4821], ["O", 0.5054, 0.819, 0.8291], ["N", 0.1507, 0.9313, 0.4462], ["O", 0.5954, 0.0751, 0.2862], ["N", 0.5284, 0.3679, 0.2147], ["O", 0.4399, 0.9743, 0.1722], ["O", 0.8793, 0.6539, 0.2385], ["O", 0.3712, 0.2051, 0.7937], ["Si", 0.8348, 0.8217, 0.0225], ["Si", 0.2678, 0.1626, 0.7124], ["Si", 0.7479, 0.6702, 0.1992], ["Si", 0.1828, 0.8125, 0.3616], ["O", 0.6487, 0.98, 0.8781], ["Al", 0.4003, 0.4848, 0.9005], ["O", 0.4113, 0.517, 0.5591], ["N", 0.9605, 0.7612, 0.0613], ["Si", 0.7908, 0.0728, 0.0853], ["O", 0.9475, 0.238, 0.5102], ["O", 0.9557, 0.5475, 0.9544], ["O", 0.2219, 0.0595, 0.7877], ["Si", 0.4018, 0.7244, 0.836], ["Si", 0.4954, 0.1698, 0.7598], ["O", 0.8804, 0.4391, 0.5438], ["N", 0.796, 0.1466, 0.9544], ["Si", 0.6806, 0.741, 0.4331], ["N", 0.6765, 0.8886, 0.6854], ["O", 0.2192, 0.5875, 0.6271]]}, "structure_after_r2scan": {"lattice_angstrom": [[12.113, -0.027, -0.064], [-0.027, 11.635, 0.008], [-0.064, 0.008, 11.857]], "sites_fractional": [["N", 0.7107, 0.295, 0.5614], ["O", 0.5176, 0.2619, 0.424], ["N", 0.7015, 0.89, 0.4341], ["O", 0.5039, 0.0324, 0.73], ["N", 0.4891, 0.3839, 0.9763], ["O", 0.5738, 0.1912, 0.8772], ["O", 0.9556, 0.8473, 0.5085], ["Si", 0.1662, 0.6164, 0.1926], ["O", 0.7478, 0.729, 0.0951], ["O", 0.8612, 0.1754, 0.7064], ["O", 0.735, 0.5209, 0.2012], ["N", 0.7071, 0.345, 0.037], ["O", 0.5463, 0.4852, 0.4026], ["N", 0.2803, 0.7936, 0.8449], ["Si", 0.0788, 0.9094, 0.5675], ["N", 0.2979, 0.4633, 0.7827], ["Si", 0.1446, 0.6831, 0.571], ["Si", 0.1537, 0.7985, 0.8036], ["O", 0.2972, 0.5883, 0.2167], ["Si", 0.0324, 0.6649, 0.979], ["O", 0.2978, 0.1128, 0.59], ["Si", 0.3826, 0.9487, 0.2964], ["Si", 0.6418, 0.3671, 0.6723], ["Si", 0.9077, 0.7202, 0.5627], ["Si", 0.8353, 0.2824, 0.0401], ["O", 0.8968, 0.3259, 0.9057], ["Si", 0.5725, 0.9219, 0.7766], ["O", 0.4128, 0.6579, 0.7162], ["O", 0.828, 0.0112, 0.5558], ["Si", 0.054, 0.2765, 0.4393], ["Si", 0.9928, 0.4178, 0.9545], ["Si", 0.1672, 0.3977, 0.771], ["O", 0.0227, 0.1253, 0.8627], ["O", 0.1343, 0.6219, 0.0601], ["Si", 0.9753, 0.7615, 0.2114], ["Si", 0.5936, 0.2145, 0.5289], ["Al", 0.8958, 0.1854, 0.846], ["O", 0.2032, 0.7125, 0.4525], ["O", 0.8658, 0.7506, 0.6885], ["N", 0.6402, 0.0699, 0.0755], ["Si", 0.9038, 0.0538, 0.6637], ["N", 0.1082, 0.7351, 0.2567], ["Si", 0.6566, 0.0986, 0.9371], ["N", 0.96, 0.3668, 0.0876], ["O", 0.6159, 0.4931, 0.6165], ["Al", 0.6589, 0.4093, 0.1643], ["O", 0.2944, 0.8452, 0.2911], ["O", 0.1119, 0.3917, 0.8994], ["N", 0.84, 0.1838, 0.1557], ["Si", 0.6993, 0.9648, 0.5656], ["Si", 0.6188, 0.3557, 0.9236], ["O", 0.4257, 0.6269, 0.9284], ["Si", 0.0347, 0.3735, 0.205], ["Al", 0.8704, 0.9355, 0.3971], ["N", 0.1293, 0.8025, 0.6524], ["O", 0.7976, 0.2958, 0.3603], ["O", 0.4866, 0.9067, 0.3779], ["O", 0.3225, 0.3747, 0.1214], ["Si", 0.4482, 0.3234, 0.1029], ["O", 0.3319, 0.0616, 0.3508], ["O", 0.0738, 0.6956, 0.8551], ["Si", 0.338, 0.553, 0.6721], ["Si", 0.0087, 0.4776, 0.5737], ["N", 0.0023, 0.2767, 0.3004], ["O", 0.9221, 0.8661, 0.2793], ["N", 0.5407, 0.256, 0.6555], ["O", 0.8666, 0.9664, 0.7662], ["Si", 0.0902, 0.0319, 0.7937], ["Al", 0.237, 0.0753, 0.4592], ["O", 0.6846, 0.7095, 0.3007], ["N", 0.1388, 0.4652, 0.2283], ["O", 0.1519, 0.1912, 0.4409], ["O", 0.7976, 0.7994, 0.8915], ["O", 0.082, 0.4069, 0.4817], ["Si", 0.5295, 0.0769, 0.1602], ["O", 0.0591, 0.4475, 0.6988], ["O", 0.58, 0.6815, 0.498], ["Si", 0.8298, 0.3191, 0.4968], ["O", 0.3493, 0.3942, 0.3394], ["Si", 0.4844, 0.3744, 0.3491], ["N", 0.612, 0.0676, 0.5118], ["O", 0.8713, 0.0756, 0.3488], ["Si", 0.8017, 0.8455, 0.7626], ["O", 0.4547, 0.1835, 0.1124], ["O", 0.0812, 0.9076, 0.849], ["O", 0.828, 0.9414, 0.0744], ["Si", 0.2828, 0.4477, 0.2325], ["N", 0.0124, 0.6242, 0.554], ["Si", 0.536, 0.5492, 0.5234], ["O", 0.184, 0.273, 0.7125], ["N", 0.0399, 0.0243, 0.6493], ["Si", 0.8761, 0.2006, 0.2942], ["N", 0.6725, 0.3902, 0.8052], ["Si", 0.5925, 0.9893, 0.3901], ["O", 0.7996, 0.6914, 0.4876], ["O", 0.5053, 0.8185, 0.828], ["N", 0.1497, 0.9348, 0.4458], ["O", 0.5972, 0.076, 0.2835], ["N", 0.5283, 0.3681, 0.214], ["O", 0.4395, 0.9737, 0.1741], ["O", 0.8965, 0.651, 0.2442], ["O", 0.3734, 0.2034, 0.7894], ["Si", 0.8325, 0.8101, 0.0244], ["Si", 0.2681, 0.164, 0.7107], ["Si", 0.766, 0.6523, 0.2089], ["Si", 0.1842, 0.8157, 0.3623], ["O", 0.649, 0.978, 0.8756], ["Al", 0.3956, 0.4863, 0.9029], ["O", 0.4106, 0.5177, 0.5618], ["N", 0.9631, 0.7641, 0.0606], ["Si", 0.7839, 0.0697, 0.0862], ["O", 0.9417, 0.237, 0.5071], ["O", 0.9564, 0.55, 0.9519], ["O", 0.2178, 0.0632, 0.7876], ["Si", 0.3976, 0.7295, 0.8364], ["Si", 0.4957, 0.1694, 0.7568], ["O", 0.8798, 0.4405, 0.5474], ["N", 0.7932, 0.1442, 0.9542], ["Si", 0.6843, 0.7373, 0.4325], ["N", 0.6786, 0.8851, 0.6848], ["O", 0.2175, 0.5834, 0.6229]]}, "run_times": ["r²SCAN and HSE06 on the channel's crystal in our DFT code (4 atoms): 11 s on 16 vCPUs (Intel Xeon).", "melt, quench and vibrations of the glass with PET-MAD, 6 runs (121 atoms): 1,968 to 2,342 s each on 4 vCPUs (AMD EPYC).", "r²SCAN relaxation of the glass in our DFT code, 6 runs (121 atoms): 79 to 375 s each on 16 vCPUs (AMD EPYC, Intel Xeon).", "levels of the glass in our DFT code, once with HSE06 and twice with dielectric-dependent PBE0, 6 runs (121 atoms): 205 to 461 s each on 16 vCPUs (AMD EPYC, Intel Xeon).", "melt and quench of the insulator on the channel with PET-MAD, 10 runs (305 atoms): 994 to 2,190 s each on 16 vCPUs (AMD EPYC, Intel Xeon).", "r²SCAN relaxation of the stack in our DFT code, 10 runs (395 atoms): 376 to 1,124 s each on 16 vCPUs (AMD EPYC, Intel Xeon)."]}